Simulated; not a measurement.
{"formula": "ScNbSi", "space_group": "P4/nmm", "property": "magnetic moments under pressure", "method": {"name": "r²SCAN, from cells of slightly less and more volume with the shape and atoms relaxed, at 0 K", "program": "dft", "known_error": "In our tests of r²SCAN on three strongly magnetic metals, the net moment's fall with pressure was within 12% of the measured one in two of them, but three times too small in YFe₂, and in 29 crystals whose d ln m/d ln V was 1 or more, another meta-GGA found no magnetic order in half, and typically differed by a factor of two in the rest."}, "notes": ["The remaining notes are on the crystal's structure and ground state.", "r²SCAN can give a metal moments that are too large, or that the real one lacks, and can choose the wrong order."], "caution": "Some of these results are doubtful; see the notes after them.", "structure": {"origin_choice": 2, "cell": {"a": 3.892, "c": 7.38}, "sites": [["Sc", "2c", 0.25, 0.25, 0.3548], ["Nb", "2a", 0.75, 0.25, 0], ["Si", "2c", 0.25, 0.25, 0.7427]], "relaxed_in": "r²SCAN", "starting_structure": "a calculated one from the Alexandria database"}, "values": {"log_moment_slope_with_log_volume": 0.96, "hydrostatic_bulk_modulus_GPa": 122}, "ground_state": {"method": "r²SCAN", "program": "dft", "energy_above_hull_meV_per_atom": 0, "magnetic_order": "ferromagnetic", "kind_of_order_is_decided_in_this_method": false}, "notes_on_the_results": {"notes": ["With 2% less and more volume (steps of 0.02 in ln V), and the shape and atoms relaxed, in the same magnetic order, the pressure changes by +2.54 and −2.35 GPa, which is a bulk modulus of 122 GPa. Each 1% of volume changes a by 0.34% and c by 0.31%.", "The integral of the spin density's size, which is 0.22 μB per atom, changes by −2.08% when squeezed and by +1.76% when stretched, so d ln m/d ln V is 0.96. The net moment changes by −0.011 and +0.009 μB per formula unit.", "Its elastic constants didn't settle whether the structure is mechanically stable, and these results are for it with its symmetry kept.", "The remaining notes are on the crystal's structure and ground state.", "The magnetic order is undecided, since the lowest states are too close to rank with confidence."]}, "run_times": {"this_property": ["r²SCAN relaxation in a fixed cell, 5 runs (6 atoms, 810 k-points, spin-polarised): from 8 s (2 steps) to 18 s (4 steps) on 16 vCPUs, summing to 66 s."]}}